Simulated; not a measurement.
{"formula": "SrGe2P2", "space_group": "P4_2mc", "property": "dielectric response", "method": {"name": "r²SCAN perturbation theory, at 0 K", "program": "dft", "known_error": "In our tests against measurements, in r²SCAN, electronic permittivities of main-group and closed-shell compounds were typically 4% too high (65 crystals), and static ones under 20 were 4% off (85, mostly measured at room temperature)."}, "notes": ["In our tests on crystals that have gaps under 1.5 eV and no Pb or Bi, the electronic permittivity was up to 40% off.", "The indices and the reflectance, at normal incidence, hold well below the gap and above the vibrations, and the polarisability is by Clausius and Mossotti's relation. A single permittivity is a mean over directions, and the single index and the reflectance follow from the mean electronic permittivity. The principal indices are listed lowest first, and the birefringence is their spread.", "Tensors have x along a and y in the plane of a and b, and a Born tensor is that of the atom at its site's listed position, with a row for each direction of the field. An element's sites are numbered in the structure's order.", "The listed frequencies are harmonic, at Γ and transverse, with each degenerate set given once. Stability away from Γ wasn't calculated.", "The static permittivity is for a cell that keeps its shape, so it leaves out any part from a piezoelectric strain."], "caution": "Some of these results are doubtful; see the notes after them.", "structure": {"cell": {"a": 7.532, "c": 8.321}, "sites": [["Sr", "2a", 0, 0, 0], ["Sr", "2c", 0, 0.5, 0.0297], ["Ge", "4e", 0.1655, 0.5, 0.6195], ["Ge", "4e", 0.3301, 0.5, 0.3674], ["P", "8f", 0.2302, 0.2433, 0.7603]], "relaxed_in": "r²SCAN", "starting_structure": "a guess, made by putting other elements into another crystal's structure, and relaxing or resizing it with learned potentials"}, "values": {"static_permittivity": 19.5, "electronic_permittivity": 10.5, "ionic_permittivity": 8.98, "refractive_index": 3.24, "principal_refractive_indices": [3.111, 3.305, 3.305], "birefringence": 0.194, "reflectance_below_the_gap": 0.279, "electronic_polarisability_Å3_per_formula_unit": 21.4, "static_permittivity_tensor": [[20.5, 0, 0], [0, 20.5, 0], [0, 0, 17.5]], "electronic_permittivity_tensor": [[10.9, 0, 0], [0, 10.9, 0], [0, 0, 9.68]], "born_charges_e": [{"site": "Sr1", "mean": 3.24, "tensor": [[3.3, 0, 0], [0, 3.61, 0], [0, 0, 2.8]]}, {"site": "Sr2", "mean": 2.72, "tensor": [[3.4, 0, 0], [0, 1.72, 0], [0, 0, 3.05]]}, {"site": "Ge1", "mean": 1.04, "tensor": [[1.16, 0, 0.22], [0, 0.84, 0], [-0.01, 0, 1.12]]}, {"site": "Ge2", "mean": 1.1, "tensor": [[0.29, 0, -0.66], [0, 1.98, 0], [0.44, 0, 1.05]]}, {"site": "P", "mean": -2.56, "tensor": [[-2.78, -0.52, -0.29], [-0.11, -2.36, 0.22], [-0.16, 0.16, -2.55]]}], "infrared_active_frequencies_cm-1": [56, 63, 70, 80, 85, 86, 100, 113, 128, 157, 165, 169, 175, 192, 224, 263, 284, 330, 347, 348, 352, 353, 367], "permittivity_that_each_adds": [0.02, 1.41, 0.01, 1.7, 0.18, 1.01, 0.45, 0.16, 0.11, 1.51, 0.02, 1.01, 0.01, 0.31, 0.03, 0.01, 0.0, 0.1, 0.0, 0.06, 0.22, 0.34, 0.3], "other_optical_frequencies_cm-1": [71, 72, 96, 100, 134, 140, 147, 150, 159, 180, 209, 214, 290, 346, 346, 350, 356, 357, 369], "highest_polar_longitudinal_frequency_cm-1": 380}, "ground_state": {"method": "r²SCAN", "program": "dft", "energy_above_hull_meV_per_atom": 21, "magnetic_order": "none"}, "notes_on_the_results": {"notes": ["The k-mesh may be coarse for the vibrations. It wasn't refined further, since a small error in their forces would change the static permittivity by under 4%.", "The least direct gap is only 0.86 eV in r²SCAN, whose gaps are usually too narrow, so the electronic permittivity and the figures that grow with it may be too large. In our tests r²SCAN's ε∞ was 7% above measurement in GaAs, but 29% in Cu₂O, whose band edge has d states.", "Of the 8.98 that the ions add to the mean permittivity, 1.70 comes from the vibration at 80 cm⁻¹ (kinetic energy 62% Sr and 31% Ge), 1.51 from that at 157 cm⁻¹ (53% P, 36% Ge and 11% Sr) and 1.41 from that at 63 cm⁻¹ (93% Sr). The polar vibrations' mean frequency, weighted by what each adds and taken over inverse squares, is 96 cm⁻¹.", "The lowest optical vibration's kinetic energy is 84% Sr, and the highest one's 81% P and 19% Ge.", "The remaining notes are on the crystal's structure and ground state.", "At its size, the gap in r²SCAN is typically 20 to 40% too narrow, by our tests, and can be under half the real one."]}, "run_times": {"this_property": ["r²SCAN DFPT Γ-point phonons, permittivity and Born charges with their ground state (20 atoms, 48 k-points, 6×6×6 k-mesh for the density and further k-points of its own for the field's response): 3.0 min on 16 vCPUs (Intel Xeon)."]}}